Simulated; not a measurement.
{"formula": "Pd5S2", "space_group": "C2/c", "property": "optical response and colour of a metal", "method": {"name": "r²SCAN", "program": "dft", "known_error": "In our tests on 21 metals, its reflectance near 633 nm missed the measured one by 4 percentage points in the median, but by 19 to 28 in copper, TiN and AuAl₂, and in an earlier test by 38 in VN."}, "notes": ["The spectrum is that of independent particles, without local fields or spin–orbit coupling. The free electrons' damping isn't calculated, but taken as 0.1 eV. The transitions between bands are smeared by 0.1 eV, and their lifetimes, which would smooth peaks and dips, are left out.", "A reflectance is a flat surface's at normal incidence, and the colour is that of its mirror reflection in daylight. They and ε are means over polarisations. The film is free-standing and has that mean ε, and the sunlight is AM1.5G. The sphere is far smaller than the wavelength, and a value for a range is a mean over photon energy.", "The lowest plasmon is taken as the first energy at which ε₁ rises through zero with an ε₂ under 2, or under 5 if that zero is sharp. The strongest peak of energy loss can lie far higher. Over 8 eV ε₁ often grazes zero, so the plasmon can be many eV wide, and another zero could have counted. Its energy hasn't been tested against measurement."], "values": {"unscreened_plasma_energy_of_free_electrons_eV": 2.63, "least_unscreened_plasma_energy_over_polarisations_eV": 2.19, "polarisation_of_plasmon_and_onset": "in the direction in which the crystal conducts best", "lowest_plasmon_eV": 18.78, "interband_onset_eV": null, "reflectance_percent": {"450 nm": 41, "550 nm": 43, "633 nm": 50, "650 nm": 52}, "permittivity_at_633_nm": {"ε1": -2.3, "ε2": 12}, "interband_ε2": {"0.5 eV": 80, "0.75 eV": 53, "1 eV": 34, "1.25 eV": 26, "1.5 eV": 20, "2 eV": 12, "3 eV": 11, "5 eV": 5.4}, "plasmonic_quality_−ε1/ε2_at_633_nm": 0.19, "colour_CIELAB": {"L*": 72, "a*": 4, "b*": 3, "C*": 5}, "sunlight_absorbed_by_an_opaque_piece_percent": 44, "daylight_through_a_10_nm_film_percent": 37, "width_of_hyperbolic_range_eV": 0.0, "absorption_of_a_small_sphere_in_water_um2_per_um3": {"400 to 700 nm": 20, "700 to 1350 nm": 6.2}, "mean_interband_ε2_from_800_to_2500_nm": 39}, "structure": {"cell": {"a": 13.492, "b": 5.828, "c": 5.487, "beta": 98.43}, "sites": [["Pd", "4e", 0, 0.137, 0.25], ["Pd", "8f", 0.0995, 0.4424, 0.9295], ["Pd", "8f", 0.2196, 0.1331, 0.2648], ["S", "8f", 0.1183, 0.1838, 0.6163]], "relaxed_in": "r²SCAN", "starting_structure": "a calculated one from the Alexandria database"}, "ground_state": {"method": "r²SCAN", "program": "dft", "energy_above_hull_meV_per_atom": 59, "magnetic_order": "none"}, "notes_on_the_results": {"notes": ["The DFT code found the electrons' ground state again for the spectrum, with its own PAW datasets, at the structure that an earlier build had relaxed. The spectrum's ε₁ includes, at each photon energy, the part from the empty bands above those that are summed, and from the atoms' cores where their datasets allow that.", "The free electrons' plasma energy is 2.63 eV (3.0 at 30° from c, 2.7 along b and 2.2 at 22° from a). The plasmon is given for light polarised in the direction in which the crystal conducts best. That polarisation's ε₁ first rises through zero at 2.30 eV, but with an ε₂ of 11 that is too damped to count as a plasmon. The lowest zero that is sharp, or has little loss, is the plasmon at 18.78 eV.", "For light polarised in the direction in which the crystal conducts best, the ε₂ of the transitions between bands is already over 1 at 0.3 eV, the lowest energy that is looked at, so no onset is given. A clear window, in which it stays under 1 just above the plasmon, is looked for only where the plasmon lies under 5 eV.", "At 633 nm, depending on the polarisation, the reflectance runs from 47 to 51%, a contrast of 4 points.", "The absorption of a small sphere of it in water has no strong, clear peak between 0.5 and 5 eV, but rises to 73 μm² per μm³ by 5 eV. The sphere's plasmon needs ε₁ near −3.5 and a small ε₂.", "From 3.20 eV to 5.19 eV, ε₁ is negative for one polarisation and positive for another, and that is the widest of several such stretches. But to count as hyperbolic it has to be larger in size than ε₂ in both, and no such range is 0.05 eV wide. Within that stretch it comes nearest at 3.44 eV, where ε is −1.7 + 9.5i at 37° from c and 2.0 + 11i at 29° from a.", "ε₁ only grazes zero at the plasmon of 18.78 eV, so a small change in ε₁ would remove that crossing. At energies just above the plasmon it stays under 0.01, and it turns negative again at 19.08 eV. Its widest positive stretch after that is from 19.20 eV to the spectrum's end, at 24.00 eV."]}, "run_times": {"this_property": ["r²SCAN single point with independent-particle optics (14 atoms, 336 k-points, 116 empty bands, k·p interpolation between 168 of the k-points): 2.4 min on 16 vCPUs (Intel Xeon)."]}}